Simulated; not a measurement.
{"formula": "Zr6AuBi", "space_group": "Pm-3", "property": "optical response and colour of a metal", "method": {"name": "r²SCAN", "program": "dft", "known_error": "In our tests on 21 metals, its reflectance near 633 nm missed the measured one by 4 percentage points in the median, but by 19 to 28 in copper, TiN and AuAl₂, and in an earlier test by 38 in VN."}, "notes": ["The spectrum is that of independent particles, without local fields or spin–orbit coupling. The free electrons' damping isn't calculated, but taken as 0.1 eV. The transitions between bands are smeared by 0.1 eV, and their lifetimes, which would smooth peaks and dips, are left out.", "A reflectance is a flat surface's at normal incidence, and the colour is that of its mirror reflection in daylight. They and ε are means over polarisations. The film is free-standing and has that mean ε, and the sunlight is AM1.5G. The sphere is far smaller than the wavelength, and a value for a range is a mean over photon energy.", "The lowest plasmon is taken as the first energy at which ε₁ rises through zero with an ε₂ under 2, or under 5 if that zero is sharp. The strongest peak of energy loss can lie far higher. Over 8 eV ε₁ often grazes zero, so the plasmon can be many eV wide, and another zero could have counted. Its energy hasn't been tested against measurement."], "values": {"unscreened_plasma_energy_of_free_electrons_eV": 3.15, "lowest_plasmon_eV": 16.08, "interband_onset_eV": null, "reflectance_percent": {"450 nm": 57, "550 nm": 60, "633 nm": 71, "650 nm": 72}, "permittivity_at_633_nm": {"ε1": -16, "ε2": 21}, "interband_ε2": {"0.5 eV": 86, "0.75 eV": 63, "1 eV": 54, "1.25 eV": 60, "1.5 eV": 44, "2 eV": 19, "3 eV": 9.9, "5 eV": 7.8}, "plasmonic_quality_−ε1/ε2_at_633_nm": 0.76, "colour_CIELAB": {"L*": 83, "a*": 6, "b*": 5, "C*": 8}, "sunlight_absorbed_by_an_opaque_piece_percent": 34, "daylight_through_a_10_nm_film_percent": 25, "absorption_of_a_small_sphere_in_water_um2_per_um3": {"400 to 700 nm": 18, "700 to 1350 nm": 2.9}, "mean_interband_ε2_from_800_to_2500_nm": 59}, "structure": {"cell": {"a": 5.597}, "sites": [["Zr", "6f", 0.242, 0, 0.5], ["Au", "1a", 0, 0, 0], ["Bi", "1b", 0.5, 0.5, 0.5]], "relaxed_in": "r²SCAN", "starting_structure": "a calculated one from the Alexandria database"}, "ground_state": {"method": "r²SCAN", "program": "dft", "energy_above_hull_meV_per_atom": 18, "magnetic_order": "none"}, "notes_on_the_results": {"notes": ["The mean ε₁ first rises through zero at 0.38 eV, but with an ε₂ of 110 that is too damped to count as a plasmon. The lowest zero that is sharp, or has little loss, is the plasmon at 16.08 eV.", "The mean ε₂ of the transitions between bands is already over 1 at 0.3 eV, the lowest energy that is looked at, so no onset is given. A clear window, in which it stays under 1 just above the plasmon, is looked for only where the plasmon lies under 5 eV.", "The absorption of a small sphere of it in water has no strong, clear peak between 0.5 and 5 eV, but rises to 59 μm² per μm³ by 5 eV. The sphere's plasmon needs ε₁ near −3.5 and a small ε₂."]}, "run_times": {"this_property": ["r²SCAN single point with independent-particle optics (8 atoms, 432 k-points, 135 bands, k·p interpolation between the k-points): 54 s on 4 vCPUs (AMD EPYC)."]}}